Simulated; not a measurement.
{"formula": "TiTaRh", "space_group": "Cmcm", "property": "Bader charges", "method": {"name": "r²SCAN, with Bader's analysis of the density", "program": "our DFT code", "known_error": "In our tests on over 100 crystals, our DFT code's and VASP's mean charges of an element differed by 0.01 e in the median, and by about 0.3 e at most, in perchlorates, where our DFT code's match a calculation with all the electrons."}, "notes": ["A Bader charge is not an oxidation state: in a salt it's usually smaller, and in an alloy it also counts how the atoms share the space.", "Our own script averages the atoms' charges, and gives any maximum of the density on a bond between two like atoms of a non-metal or metalloid to those atoms.", "Electrons between the atoms, as in an electride, count as an atom's unless the density has a maximum there.", "The values leave out spin–orbit coupling."], "values": {"mean_charges_e": {"Ti": 1.35, "Ta": 0.19, "Rh": -1.54}, "mean_basin_volumes_Å3": {"Ti": 10.0, "Ta": 17.0, "Rh": 20.6}}, "structure": {"cell": {"a": 3.273, "b": 13.267, "c": 4.388}, "sites": [["Ti", "4c", 0, 0.0788, 0.25], ["Ta", "4c", 0, 0.7532, 0.25], ["Rh", "4c", 0, 0.4206, 0.25]], "relaxed_in": "r²SCAN", "starting_structure": "a calculated one from the Alexandria database"}, "ground_state": {"method": "r²SCAN", "program": "our DFT code", "energy_above_hull_meV_per_atom": 53, "magnetic_order": "none"}, "run_times": {"this_property": ["Our DFT code, r²SCAN single point with Bader charges (6 atoms, 900 k-points): 33 s on 4 vCPUs (AMD EPYC)."]}}